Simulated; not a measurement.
{"formula": "CsKSnS3", "space_group": "C2/m", "property": "electric field gradients and quadrupole couplings", "method": {"name": "r²SCAN+rVV10", "program": "dft", "known_error": "In our tests on 74 crystals, 83 quadrupole couplings of various elements lay typically 10% from the measured ones, and within 25% four times in five, though small ones can be far off."}, "notes": ["The gradients are for atoms at rest. Vzz is the tensor's principal value of largest size. A coupling is the size of eQVzz/h, for the isotope's tabulated quadrupole moment Q (Stone, IAEA, INDC(NDS)-0833, 2021). A site's number counts its element's sites in the structure's order.", "Spin–orbit coupling is left out, which can move the gradients at and beside Sn. In our tests it moved some heavy elements' by next to nothing, and Bi's in Bi₂Se₃ by over half.", "The remaining notes are on the crystal's structure and ground state.", "The gap in r²SCAN+rVV10 is typically 20 to 30% too narrow, by our tests."], "caution": "Some of these results are doubtful; see the notes after them.", "values": {"sites": {"Cs": {"Vzz_1e21_V_per_m2": 5.34, "asymmetry": 0.12, "isotope": "133Cs", "quadrupole_coupling_size_MHz": 0.443, "highest_NQR_line_MHz": 0.095}, "K": {"Vzz_1e21_V_per_m2": -0.82, "asymmetry": 0.51, "Vzz_axis": "at 30° to its shortest bond (to S)", "isotope": "39K", "quadrupole_coupling_size_MHz": 1.2, "highest_NQR_line_MHz": 0.623}, "Sn": {"Vzz_1e21_V_per_m2": -14.6, "asymmetry": 0.93}, "S1": {"Vzz_1e21_V_per_m2": -12.3, "asymmetry": 0.51, "isotope": "33S", "quadrupole_coupling_size_MHz": 20.6, "highest_NQR_line_MHz": 10.8}, "S2": {"Vzz_1e21_V_per_m2": 16.2, "asymmetry": 0.14, "isotope": "33S", "quadrupole_coupling_size_MHz": 27.2, "highest_NQR_line_MHz": 13.6}, "S3": {"Vzz_1e21_V_per_m2": 16.1, "asymmetry": 0.08, "isotope": "33S", "quadrupole_coupling_size_MHz": 27.0, "highest_NQR_line_MHz": 13.5}}}, "structure": {"cell": {"a": 13.974, "b": 7.023, "c": 10.032, "beta": 127.78}, "sites": [["Cs", "4i", 0.1901, 0, 0.819], ["K", "4i", 0.4194, 0, 0.6387], ["Sn", "4i", 0.1317, 0, 0.1996], ["S", "4g", 0, 0.2576, 0], ["S", "4i", 0.1297, 0, 0.4304], ["S", "4i", 0.3195, 0, 0.2526]], "relaxed_in": "r²SCAN+rVV10", "starting_structure": "a calculated one, made by putting other elements into a structure from the Materials Project or the Crystallography Open Database and relaxing it with the learned potential PET-OMat"}, "ground_state": {"method": "r²SCAN+rVV10", "program": "dft", "energy_above_hull_meV_per_atom": 0, "magnetic_order": "none"}, "notes_on_the_results": {"notes": ["Where the asymmetry is near 1, Vzz's sign and axis say little."]}, "run_times": {"this_property": ["r²SCAN+rVV10 single point with electric field gradients (12 atoms, 108 k-points): 13 s on 16 vCPUs (Intel Xeon)."]}}